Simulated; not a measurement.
{"formula": "CaYCu2", "space_group": "Fm-3m", "property": "optical response and colour of a metal", "method": {"name": "r²SCAN", "program": "dft", "known_error": "In our tests on 21 metals, its reflectance near 633 nm missed the measured one by 4 percentage points in the median, but by 19 to 28 in copper, TiN and AuAl₂, and in an earlier test by 38 in VN."}, "notes": ["The spectrum is that of independent particles, without local fields or spin–orbit coupling. The free electrons' damping isn't calculated, but taken as 0.1 eV. The transitions between bands are smeared by 0.1 eV, and their lifetimes, which would smooth peaks and dips, are left out.", "A reflectance is a flat surface's at normal incidence, and the colour is that of its mirror reflection in daylight. They and ε are means over polarisations. The film is free-standing and has that mean ε, and the sunlight is AM1.5G. The sphere is far smaller than the wavelength, and a value for a range is a mean over photon energy. The dip is the lowest clear local minimum from 390 to 750 nm, and its place is only rough.", "r²SCAN puts the filled d bands of Cu too high, so any transitions from them begin too low, in a true metal by some tenths of an eV.", "The lowest plasmon is taken as the first energy at which ε₁ rises through zero with an ε₂ under 2, or under 5 if that zero is sharp. The strongest peak of energy loss can lie far higher. Over 8 eV ε₁ often grazes zero, so the plasmon can be many eV wide, and another zero could have counted. Its energy hasn't been tested against measurement."], "values": {"unscreened_plasma_energy_of_free_electrons_eV": 5.57, "lowest_plasmon_eV": 10.2, "interband_onset_eV": null, "reflectance_percent": {"450 nm": 33, "550 nm": 44, "633 nm": 41, "650 nm": 44}, "permittivity_at_633_nm": {"ε1": -1.6, "ε2": 6.1}, "dip_in_reflectance": {"wavelength_nm": 420, "reflectance_percent": 29}, "interband_ε2": {"0.5 eV": 55, "0.75 eV": 23, "1 eV": 10, "1.25 eV": 5.3, "1.5 eV": 4.0, "2 eV": 6.3, "3 eV": 5.9, "5 eV": 7.1}, "plasmonic_quality_−ε1/ε2_at_633_nm": 0.26, "colour_CIELAB": {"L*": 71, "a*": -4, "b*": 10, "C*": 11}, "sunlight_absorbed_by_an_opaque_piece_percent": 36, "daylight_through_a_10_nm_film_percent": 50, "absorption_of_a_small_sphere_in_water_um2_per_um3": {"400 to 700 nm": 34, "700 to 1350 nm": 8.1}, "mean_interband_ε2_from_800_to_2500_nm": 15}, "structure": {"cell": {"a": 6.955}, "sites": [["Ca", "4a", 0, 0, 0], ["Y", "4b", 0.5, 0.5, 0.5], ["Cu", "8c", 0.25, 0.25, 0.25]], "relaxed_in": "r²SCAN", "starting_structure": "a calculated one from the Alexandria database"}, "ground_state": {"method": "r²SCAN", "program": "dft", "energy_above_hull_meV_per_atom": 91, "magnetic_order": "none"}, "notes_on_the_results": {"notes": ["The mean ε₁ first rises through zero at 2.76 eV, but with an ε₂ of 5.5 that is too damped to count as a plasmon. The lowest zero that is sharp, or has little loss, is the plasmon at 10.20 eV.", "Up to 8 eV, the mean ε₂ of the transitions between bands has local peaks of 7.6 at 2.2 eV and 8.4 at 4.8 eV. It is already over 1 at 0.3 eV, the lowest energy that is looked at, so no onset is given. A clear window, in which it stays under 1 just above the plasmon, is looked for only where the plasmon lies under 5 eV.", "Between 0.5 and 5 eV, a small sphere of it in water absorbs with its most prominent peak at 1.82 eV, where its cross-section for each volume is 43 μm² per μm³ and ε is −4.0 + 4.5i. By 5 eV that cross-section has risen further, to 73. The sphere's plasmon needs ε₁ near −3.5 and a small ε₂."]}, "run_times": {"this_property": ["r²SCAN single point with independent-particle optics (4 atoms, 9×9×9 k-mesh, 66 bands, k·p interpolation between the k-points): 15 s on 4 vCPUs (Intel Xeon)."]}}